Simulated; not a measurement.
{"formula": "ZrPd5Sb", "space_group": "P4/mmm", "property": "electric field gradients and quadrupole couplings", "method": {"name": "r²SCAN", "program": "our DFT code", "known_error": "In our tests on 74 crystals, 83 quadrupole couplings of various elements lay typically 10% from the measured ones, and within 25% four times in five, though small ones can be far off."}, "notes": ["The gradients are for atoms at rest. Vzz is the tensor's principal value of largest size. A coupling is the size of eQVzz/h, for the isotope's tabulated quadrupole moment Q (Stone, IAEA, INDC(NDS)-0833, 2021). A site's number counts its element's sites in the structure's order.", "Spin–orbit coupling is left out, which can move the gradients at and beside Sb. In our tests it moved some heavy elements' by next to nothing, and Bi's in Bi₂Se₃ by over half."], "caution": "Some of these results are doubtful; see the notes after them.", "values": {"sites": {"Zr": {"Vzz_1e21_V_per_m2": 0.44, "asymmetry": 0.0, "isotope": "91Zr", "quadrupole_coupling_size_MHz": 1.89, "highest_NQR_line_MHz": 0.566}, "Pd1": {"Vzz_1e21_V_per_m2": -7.33, "asymmetry": 0.0, "isotope": "105Pd", "quadrupole_coupling_size_MHz": 117, "highest_NQR_line_MHz": 35.1}, "Pd2": {"Vzz_1e21_V_per_m2": -4.4, "asymmetry": 0.01, "isotope": "105Pd", "quadrupole_coupling_size_MHz": 70.3, "highest_NQR_line_MHz": 21.1}, "Sb": {"Vzz_1e21_V_per_m2": 2.82, "asymmetry": 0.0, "Vzz_axis": "along c", "isotope": "121Sb", "quadrupole_coupling_size_MHz": 37.0, "highest_NQR_line_MHz": 11.1}}}, "structure": {"cell": {"a": 4.036, "c": 7.515}, "sites": [["Zr", "1a", 0, 0, 0], ["Pd", "1c", 0.5, 0.5, 0], ["Pd", "4i", 0, 0.5, 0.2617], ["Sb", "1d", 0.5, 0.5, 0.5]], "relaxed_in": "r²SCAN", "starting_structure": "a calculated one from the Alexandria database"}, "ground_state": {"method": "r²SCAN", "program": "our DFT code", "energy_above_hull_meV_per_atom": 29, "magnetic_order": "none"}, "notes_on_the_results": {"notes": ["By Löwdin's projections, Sb's p orbital along the axis of Vzz holds 1.11 electrons, and the two across it 1.17 each on average. These counts move charge from anions to cations, so they compare only between sites with like neighbours, and to about 0.03 electron. In our tests an imbalance of under 0.2 electron followed the gradient poorly.", "The gradient at Pd1 and Pd2 is what is left of large parts that cancel. In our repeats of gradients over 0.3 × 10²¹ V/m² that passed our other checks, our DFT code's and VASP's sizes differed by over a quarter at 3 of 36 sites of Pd and 12 of 55 of Pt.", "At Zr, Pd1 and Pd2, a coarser mesh of k-points may change the gradient by up to a quarter, or by 0.04 × 10²¹ V/m² where it is small."]}, "run_times": {"this_property": ["Our DFT code, r²SCAN single point with electric field gradients (7 atoms, 3,150 k-points): 13 s on 16 vCPUs (AMD EPYC).", "Our DFT code, r²SCAN single point with electric field gradients (7 atoms, 1,452 k-points): 24 s on 4 vCPUs (AMD EPYC).", "Our DFT code, r²SCAN single point (7 atoms, 720 k-points): 22 s on 4 vCPUs (AMD EPYC).", "Together these used 6.5 vCPU-minutes."]}}